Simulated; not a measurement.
{"formula": "CsMnCl3", "space_group": "R-3m", "property": "electronic permittivity and Born charges", "method": {"name": "HSE06 perturbation theory, with the ions held, on the structure from r²SCAN+U+rVV10 (U = 1.7 eV on Mn), in its magnetic order", "program": "dft", "known_error": "In our tests of HSE06 on 15 magnetic insulators, beside four in which it gave no value or didn't finish, the electronic permittivity was typically 6% from the measured one, and no crystal's mean error was much over 10%, except in two compounds of Eu, whose values were 20 and 51% too high."}, "notes": ["The indices and the reflectance, at normal incidence, hold well below the gap and above the vibrations, and the polarisability is by Clausius and Mossotti's relation. A single permittivity is a mean over directions, and the single index and the reflectance follow from the mean electronic permittivity. The principal indices are listed lowest first, and the birefringence is their spread.", "Tensors have x along a and y in the plane of a and b, and a Born tensor is that of the atom at its site's listed position, with a row for each direction of the field. An element's sites are numbered in the structure's order.", "The structure's stability wasn't tested in HSE06.", "The remaining notes are on the crystal's structure and ground state.", "In our tests on five chlorides and bromides, the gap in r²SCAN with a U was up to 1.5 eV too narrow.", "r²SCAN+U+rVV10 can choose the wrong magnetic order, or give one to a crystal that really has none."], "caution": "Some of these results are doubtful; see the notes after them.", "values": {"electronic_permittivity": 2.96, "refractive_index": 1.72, "principal_refractive_indices": [1.709, 1.709, 1.742], "birefringence": 0.033, "reflectance_below_the_gap": 0.07, "electronic_polarisability_Å3_per_formula_unit": 13.0, "electronic_permittivity_tensor": [[2.92, 0, 0], [0, 2.92, 0], [0, 0, 3.03]], "born_charges_e": [{"site": "Cs1", "mean": 1.39, "tensor": [[1.43, 0, 0], [0, 1.43, 0], [0, 0, 1.3]]}, {"site": "Cs2", "mean": 1.36, "tensor": [[1.39, 0, 0], [0, 1.39, 0], [0, 0, 1.3]]}, {"site": "Mn1", "mean": 2.19, "tensor": [[1.92, 0, 0], [0, 1.92, 0], [0, 0, 2.72]]}, {"site": "Mn2", "mean": 2.41, "tensor": [[2.3, 0, 0], [0, 2.3, 0], [0, 0, 2.63]]}, {"site": "Cl1", "mean": -1.3, "tensor": [[-0.86, 0, 0], [0, -1.8, 0.64], [0, 0.59, -1.24]]}, {"site": "Cl2", "mean": -1.2, "tensor": [[-1.25, 0.22, -0.03], [0.22, -1.0, 0.02], [0, 0, -1.36]]}]}, "measured": ["Measured: refractive index 1.692 (I, at 643.3 nm, in the basal plane).", "Measured: refractive index 1.6971 (I, at 579.1 nm, in the basal plane).", "Measured: refractive index 1.7186 (I, at 643.3 nm, along c)."], "structure": {"cell": {"a": 7.239, "c": 27.267}, "sites": [["Cs", "3a", 0, 0, 0], ["Cs", "6c", 0, 0, 0.2196], ["Mn", "3b", 0, 0, 0.5], ["Mn", "6c", 0, 0, 0.3844], ["Cl", "9e", 0.5, 0, 0], ["Cl", "18h", 0.1596, 0.8404, 0.5571]], "relaxed_in": "r²SCAN+U+rVV10 (U = 1.7 eV on Mn)", "starting_structure": "a measured one from the Crystallography Open Database"}, "ground_state": {"method": "r²SCAN+U+rVV10", "program": "dft", "energy_above_hull_meV_per_atom": 0, "magnetic_order": "antiferromagnetic"}, "notes_on_the_results": {"notes": ["Those differ slightly, which adds to the error of any difference between the runs, and can by itself fail a check.", "The field's k-mesh was a little too coarse. So HSE06's response is corrected by half of the change that PBEsol+U shows from that mesh to a converged one, since HSE06's electronic permittivity changed by about that share in our tests. Uncorrected, the mean electronic permittivity is 2.94."]}, "run_times": {"this_property": ["HSE06 single point (30 atoms, 4 k-points, spin-polarised): 22 s on 16 vCPUs (AMD EPYC).", "HSE06 DFPT permittivity and Born charges with their ground state (30 atoms, 4 k-points, spin-polarised): 26 min on 32 vCPUs (AMD EPYC).", "PBEsol+U single point (30 atoms, 16 k-points, spin-polarised): 19 s on 4 vCPUs (AMD EPYC).", "PBEsol+U single point (30 atoms, 50 k-points, spin-polarised): 13 s on 16 vCPUs (AMD EPYC).", "PBEsol+U single point with band energies, 2 runs (30 atoms, 50 k-points, spin-polarised): 17 s (bands at 4 k-points) and 38 s (bands at 25 k-points) on 16 vCPUs (AMD EPYC).", "PBEsol+U DFPT permittivity and Born charges with their ground state (30 atoms, 4 k-points, spin-polarised): 2.0 min on 16 vCPUs (AMD EPYC).", "PBEsol+U DFPT permittivity and Born charges with their ground state (30 atoms, 16 k-points, further k-points of its own for the field's response, spin-polarised): 59 s on 16 vCPUs (AMD EPYC).", "Together these used 15 vCPU-hours."]}}